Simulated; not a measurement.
{"film": "amorphous InGaZnO₄ of low density (5.24 g/cm³)", "defect": "an oxygen vacancy", "series": "Oxygen vacancies in amorphous InGaZnO₄ of low density (5.24 g/cm³), from site to site", "method": "Plane-wave PAW DFT in our DFT code, at the one k-point (¼, ¼, ¼) and at the film's own fixed lattice. r²SCAN found the structures, with the middle of a smooth cutoff at 330 eV in the searches and then at 540 eV. HSE06, DD-PBE0 and HISS are single points at those structures, at 510 eV. DD-PBE0 has 1/ε∞ = 0.307 of exact exchange, by the film's calculated ε∞, and HISS is a double range-separated hybrid. An even number of electrons was relaxed without spin, and then tested for a lower magnetic state in r²SCAN, but in the hybrids only at saddles with a narrow gap. \"HSE06, relaxed\" is no single point, but has each structure converged again in HSE06. At each charge DFT relaxed starting structures about the site, and for a full shell that stayed there a learned potential proposed more. The lowest form at the site was taken, which needn't be the lowest in the cell. Where hops were searched, it then settled, step by step, into any lower minimum that it reaches with its electrons kept, either over less than 0.2 eV or, if that minimum is no hop away, by a way no higher than its lowest hop. Values are for the settled form unless they say otherwise. A vacancy lies at that O site of the perfect film which is left over when all O are matched to those by the least movement, so it can move while trapped electrons stay on some of the same metals. An ionised one often settles at another site, and its main level then includes that move. Annealing, which wasn't done, would let an ionised one find lower sites and the glass close up further about it, and so raise its levels. A formation energy has the Fermi level at the conduction edge, counts O from ½O₂ and H from ½H₂ at rest, and has Kumagai and Oba's correction for a charge's images. A level (q/q′) is the Fermi level at which those charges tie. Levels are counted from the same method's conduction edge in the perfect cell, with its atoms at rest, so a negative one is in the gap and a positive one in the band. That edge is at Γ, from a 2×2×2 mesh. Electrons that spread over more than a quarter of the atoms are the band's, and give no value. Atoms' shares and charges, lengths and harmonic wavenumbers are r²SCAN's. A free energy adds the ideal gas and three modes for each atom that comes or goes, and no other change in the film's vibrations or edges. To see whether the glass itself had relaxed, each full shell's form was undone, with any missing O put back in the best of up to 25 holes. A form one hop away wasn't, and may include such a gain. It's the end of one of the lowest few hops, and others may end lower. In, Ga and Zn count as bonded to O within 2.65, 2.35 and 2.5 Å, and to H within 2.45, 2.2 and 2.25. A bond to O is broken or made if it passes that by 0.15 Å on both sides. Coordinates are in Å from the O, the vacant site, the H or the middle of two H.", "film's_making": "The film is modelled by 8 cubic, periodic and stoichiometric cells of 168 atoms, with no surface and no hydrogen of their own. A learned potential cooled each from a melt, at 10 K/ps from 1,900 to 700 K, in a swollen box that it then released, which left it less dense, with wider voids. r²SCAN relaxed the cells to zero pressure, though a cube keeps a shear stress of about 1 GPa, and aged them: it put a vacancy (neutral, and +2) or a proton at each O, or a hydride beside each metal atom, relaxed, undid that and relaxed again, and kept any form that was over 0.04 eV lower with no O–O or metal–metal bond. A wider search can still find lower ones. A sputtered or ALD film isn't made so, and its structure may differ.", "known_errors": "At 34 sites r²SCAN's search was repeated with twice the effort and another seed. Of their 60 forms, 49 kept their energy within 0.05 eV. Seven came out lower, by up to 0.4 eV (about 30% of r²SCAN's gap), and four higher, by up to 0.75. Forms in five compositions were relaxed again in cells eight times as large, in r²SCAN at the lower cutoff and with no new search. Some bare vacancies then gave their electrons to the band, and fell by 0.4 to 1.5 eV (30% of r²SCAN's gap or more), so the small cell can hold forms that a film wouldn't. They were all three neutral ones whose filled level lay within 0.3 eV of the conduction edge, three of 13 from there to 0.7, and seven of nine at +1 within 0.6, but none of 13 deeper forms. With electrons kept at the defect, 39 levels moved by 0.05 eV (root mean square; 4% of that gap), and 81 formation energies by 0.06, but 20 others, in which more than five atoms move over 0.5 Å, by 0.18 (15%). At the same structures, 16 r²SCAN levels differed in VASP by 0.04 eV, and 40 formation energies by 0.07 (root mean squares; 3 and 5% of the gap). From each method's conduction edge, 29 levels lay on average 0.57 eV higher in r²SCAN than in the RPA with G₀W₀'s edge, and 0.40 higher in HSE06 (19 and 14% of G₀W₀'s gap). DD-PBE0's and HISS's differed from the RPA's by 2 and 5% of it (root mean squares), though their gaps are 17% wider. Where the ionised vacancy barely stays at its site, how far it settles depends on the search. ", "lab_check": "We found no measured thermodynamic level or formation energy of this defect in an amorphous film, so those and their trends with composition are unchecked. In crystalline ZnO, each method makes the vacancy deep, with no stable +1 charge, as is observed. Its filled level's depth there was 32% (1.0 eV) less than its absorption peak's energy in HSE06, which misses our bar of 0.8 eV, and 9 to 11% less in DD-PBE0 and HISS. With no bar set, 53 neutral vacancies' filled levels in amorphous InGaZnO₄ were compared with the mean optical depths of states in two sorts of transistor, which were put down to vacancies only by comparison with DFT. On average HSE06's were 17 and 31% too shallow, DD-PBE0's 36 and 13% too deep, and HISS's within 15%. HSE06's gap of amorphous InGaZnO₄ is 21% under measured ones, and DD-PBE0's and HISS's are 8 to 9% over.", "cell": {"atoms": "In24 Ga24 Zn24 O96", "side_Å": 13.49, "film's_density_g/cm³": 5.24}, "site": "cell 6, site 143 (InZn3), an O that was chosen at random, apart from its cell's others", "that_O_in_the_perfect_film": {"its_metals_(and_how_many_O_each_has)": "Zn at 1.94 Å (3 O), In at 2.07 Å (5 O), Zn at 2.07 Å (4 O), Zn at 2.14 Å (4 O)", "Bader_charge_e": -1.28, "electron's_potential_energy_over_the_mean_at_O_eV": 0.06, "atoms_within_3.5_Å_xyz": "O 0.00 0.00 0.00; Zn -1.64 -0.39 -0.97; In 0.28 2.04 0.25; Zn -0.53 -1.26 1.55; Zn 1.98 -0.71 0.36; O -2.19 -1.61 0.41; O 1.33 -1.77 1.80; O 2.61 1.12 0.45; O -1.81 2.73 0.02; O -2.23 0.13 -2.66"}, "cell's_gap_eV": {"r²SCAN": 1.4, "HSE06": 2.55, "DD-PBE0": 3.81, "HISS": 3.44, "HSE06, relaxed": 2.63}, "calculated_static_permittivity_in_the_correction": 10.0, "charges": [{"charge": "+2", "starting_structures": "24, of which 1 went to another place or bonding", "film's_change": {"furthest_move": "O by 1.15 Å", "move_over_0.5_Å": "3 O, 1 Ga and 3 Zn", "bonds_broken": "1 Ga–O and 2 Zn–O", "bonds_made": "1 Ga–O and 2 Zn–O"}, "atoms_within_3.5_Å_xyz": "O 1.67 0.79 -0.11; In 0.13 2.22 0.20; Zn 2.03 -0.98 0.38; Zn -2.27 0.05 -0.68; O -1.85 1.69 0.19; Zn -0.75 -1.80 1.61; O -2.24 -1.57 0.39; O 1.14 -1.95 1.66; O -2.35 0.24 -2.56", "formation_energy_eV": {"r²SCAN": 3.37, "HSE06": 3.59, "DD-PBE0": 4.63, "HISS": 4.41, "HSE06, relaxed": 3.67}, "of_which_the_images'_correction_in_r²SCAN_eV": 0.48, "a_lower_form_one_hop_away": {"hop": "the vacancy moves", "barrier_in_r²SCAN_eV": 0.59, "formation_energy_eV": {"r²SCAN": 3.15, "HSE06": 3.42, "DD-PBE0": 4.48, "HISS": 4.31, "HSE06, relaxed": 3.5}}}, {"charge": "+1", "starting_structures": "4, of which 2 gave electrons to the conduction band", "trapped_electrons": {"of_the_highest_filled_level": "In with 4 O has 26% (and gains 0.41 e), Zn with 3 O has 13% (and gains 0.13 e), Zn with 3 O has 6% (and gains 0.07 e)", "closest_of_those_metals": "In–Zn at 2.96 Å, against 3.32 in the perfect film"}, "film's_change": {"furthest_move": "Zn by 0.91 Å", "move_over_0.5_Å": "1 Zn and 1 O", "bonds_broken": "1 Zn–O", "bonds_made": "1 Zn–O"}, "trapped_electrons'_Kohn–Sham_level_eV": {"r²SCAN": -0.74, "HSE06": -1.25, "DD-PBE0": -2.32, "HISS": -1.7, "HSE06, relaxed": -1.31}, "formation_energy_eV": {"r²SCAN": 4.0, "HSE06": 4.12, "DD-PBE0": 4.71, "HISS": 4.78, "HSE06, relaxed": 4.15}, "of_which_the_images'_correction_in_r²SCAN_eV": 0.15}, {"charge": "0", "starting_structures": "32, of which 9 gave electrons to the conduction band", "trapped_electrons": {"of_the_highest_filled_level": "In with 3 O has 21% (and gains 0.73 e), Zn with 2 O has 18% (and gains 0.42 e)", "closest_of_those_metals": "In–Zn at 2.63 Å, against 3.32 in the perfect film"}, "film's_change": {"furthest_move": "Zn by 0.55 Å", "move_over_0.5_Å": "1 Zn"}, "atoms_within_3.5_Å_xyz": "Zn -1.58 -0.13 -0.83; In -0.17 1.84 0.20; Zn -0.58 -1.55 1.58; Zn 2.43 -0.84 0.65; O -2.09 -1.61 0.35; O 1.29 -1.83 1.72; O 2.98 0.90 0.55; O 0.39 2.71 1.98; O -2.24 0.17 -2.60", "trapped_electrons'_Kohn–Sham_level_eV": {"r²SCAN": -1.13, "HSE06": -1.8, "DD-PBE0": -2.89, "HISS": -2.31, "HSE06, relaxed": -1.86}, "formation_energy_eV": {"r²SCAN": 3.35, "HSE06": 3.11, "DD-PBE0": 3.17, "HISS": 3.37, "HSE06, relaxed": 3.11}}], "level_(+2/0)_from_the_conduction_edge_eV": {"r²SCAN": -0.01, "HSE06": -0.24, "DD-PBE0": -0.73, "HISS": -0.52, "HSE06, relaxed": -0.28}, "that_level_with_the_lower_forms_one_hop_away_eV": {"r²SCAN": 0.1, "HSE06": -0.15, "DD-PBE0": -0.65, "HISS": -0.47, "HSE06, relaxed": -0.2}, "stable_charge_at_the_conduction_edge,_before_any_hop": {"r²SCAN": "0", "HSE06": "0", "DD-PBE0": "0", "HISS": "0", "HSE06, relaxed": "0"}, "those_methods_agree_on_it": true, "levels_with_every_charge_at_the_chosen_site_eV": {"(+2/+1)": {"r²SCAN": 0.63, "HSE06": 0.52, "DD-PBE0": 0.08, "HISS": 0.36, "HSE06, relaxed": 0.48}, "(+1/0)": {"r²SCAN": -0.65, "HSE06": -1.0, "DD-PBE0": -1.54, "HISS": -1.41, "HSE06, relaxed": -1.04}}, "correlation_energy_U_there,_the_second_electron's_level_less_the_first's_eV": {"r²SCAN": -1.28, "HSE06": -1.52, "DD-PBE0": -1.61, "HISS": -1.77, "HSE06, relaxed": -1.53}, "notes": ["At charge +2, the film doesn't go back once the defect is undone, but in r²SCAN stays 0.12 eV over where it began.", "In r²SCAN, the other charge is the stable one after that hop."], "note_on_the_runs": "A run of rough relaxations has up to four, with the time of all and the steps of the longest.", "run_times": ["rough r²SCAN relaxations of a search, in our DFT code, 27 runs (167 to 168 atoms): 49 to 639 s each on 8 vCPUs (AMD EPYC).", "relaxations with a learned potential, and not DFT, 2 runs (167 atoms): 7 to 8 s each on one shared H100.", "r²SCAN relaxation and single point, in our DFT code, 5 runs (167 to 168 atoms): 225 to 631 s each on 8 vCPUs (AMD EPYC).", "single points in HSE06, DD-PBE0, HISS, with the search for lower states, in our DFT code, 4 runs (167 to 168 atoms): 39 to 144 s each on one H200.", "HSE06 relaxation and single point, in our DFT code, 4 runs (167 to 168 atoms): 22 to 63 s each on one H200.", "rough r²SCAN relaxations of a search, in our DFT code (167 atoms): 923 s on 4 vCPUs (Intel Xeon).", "the molecule O₂ in each method, in our DFT code (2 atoms): 46 s on one H200.", "r²SCAN force constants by finite differences, in our DFT code (168 atoms): 331 s on 8 vCPUs (AMD EPYC).", "single points in r²SCAN, HSE06, DD-PBE0, HISS, with the search for lower states, in our DFT code (168 atoms): 127 s on one H200.", "single points in HSE06, with the search for lower states, in our DFT code (168 atoms): 37 s on one H200."]}